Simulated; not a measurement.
{"formula": "Y2SiTe", "space_group": "R-3m", "property": "Bader charges", "method": {"name": "r²SCAN+rVV10, with Bader's analysis of the density", "program": "our DFT code", "known_error": "In our tests on over 100 crystals, our DFT code's and VASP's mean charges of an element differed by 0.01 e in the median, and by about 0.3 e at most, in perchlorates, where our DFT code's match a calculation with all the electrons."}, "notes": ["A Bader charge is not an oxidation state: in a salt it's usually smaller, and in an alloy it also counts how the atoms share the space.", "Our own script averages the atoms' charges, and gives any maximum of the density on a bond between two like atoms of a non-metal or metalloid to those atoms.", "Electrons between the atoms, as in an electride, count as an atom's unless the density has a maximum there.", "The values leave out spin–orbit coupling."], "structure": {"cell": {"a": 4.216, "c": 21.255}, "sites": [["Y", "6c", 0, 0, 0.2604], ["Si", "3a", 0, 0, 0], ["Te", "3b", 0, 0, 0.5]], "relaxed_in": "r²SCAN+rVV10", "starting_structure": "a calculated one from the Alexandria database"}, "values": {"mean_charges_e": {"Y": 1.73, "Si": -2.08, "Te": -1.38}, "mean_basin_volumes_Å3": {"Y": 16.5, "Si": 35.5, "Te": 40.5}}, "ground_state": {"method": "r²SCAN+rVV10", "program": "our DFT code", "energy_above_hull_meV_per_atom": 17, "magnetic_order": "none"}, "run_times": {"this_property": ["Our DFT code, r²SCAN+rVV10 single point with Bader charges (4 atoms, 2,048 k-points): 14 s on 4 vCPUs (AMD EPYC)."]}}